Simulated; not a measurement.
{"formula": "Ca3Cm2Sb3O14", "space_group": "P-1", "property": "Bader charges", "method": {"name": "r²SCAN, with Bader's analysis of the density", "program": "our DFT code", "known_error": "In our tests on over 100 crystals, our DFT code's and VASP's mean charges of an element differed by 0.01 e in the median, and by about 0.3 e at most, in perchlorates, where our DFT code's match a calculation with all the electrons."}, "notes": ["Sites are numbered by element in the order of the structure's list, and are given only where an element's atoms differ by 0.05 e or more.", "A Bader charge is not an oxidation state: in a salt it's usually smaller, and in an alloy it also counts how the atoms share the space.", "Our own script averages the atoms' charges, and gives any maximum of the density on a bond between two like atoms of a non-metal or metalloid to those atoms.", "Electrons between the atoms, as in an electride, count as an atom's unless the density has a maximum there.", "The values leave out spin–orbit coupling.", "The remaining notes are on the crystal's structure and ground state.", "Nearly all the compounds of Cm from which the hull is built are copies of like elements' compounds, so a missing competing phase is likelier than usual.", "A partly filled 5f shell has several states in r²SCAN, and a calculation can end in one that is up to 0.1 eV per atom above the lowest, with another gap and another ranking of the magnetic orders. An order of the 5f electrons can distort a crystal far more here than it really does: in our tests it strained a cubic one by 3.5%.", "The ground state's moments on curium are the spins alone, without the orbital moments that spin–orbit coupling brings. The real moments on curium, and their order, may be quite different, or they may vanish.", "r²SCAN can choose the wrong magnetic order in a metal."], "caution": "The crystal's structure or ground state is in some doubt; see the notes after the results.", "values": {"mean_charges_e": {"Ca": 1.62, "Cm": 2.26, "Sb": 3.09, "O": -1.33}, "charges_of_unlike_sites_e": {"Cm1": 2.33, "Cm2": 2.2, "O1": -1.35, "O2": -1.36, "O3": -1.35, "O4": -1.35, "O5": -1.35, "O6": -1.34, "O7": -1.25}, "mean_basin_volumes_Å3": {"Ca": 11.7, "Cm": 16.6, "Sb": 9.0, "O": 14.0}}, "structure": {"cell": {"a": 7.379, "b": 7.406, "c": 7.435, "alpha": 60.22, "beta": 60.77, "gamma": 60.55}, "sites": [["Ca", "1a", 0, 0, 0], ["Ca", "1d", 0.5, 0, 0], ["Ca", "1g", 0, 0.5, 0.5], ["Cm", "1e", 0.5, 0.5, 0], ["Cm", "1f", 0.5, 0, 0.5], ["Sb", "1b", 0, 0, 0.5], ["Sb", "1c", 0, 0.5, 0], ["Sb", "1h", 0.5, 0.5, 0.5], ["O", "2i", 0.0912, 0.1858, 0.1863], ["O", "2i", 0.1021, 0.1259, 0.5957], ["O", "2i", 0.1055, 0.593, 0.1248], ["O", "2i", 0.3145, 0.4087, 0.812], ["O", "2i", 0.3178, 0.8156, 0.4108], ["O", "2i", 0.3738, 0.4039, 0.398], ["O", "2i", 0.3925, 0.8517, 0.8823]], "relaxed_in": "r²SCAN", "starting_structure": "a guess, made by putting other elements into another crystal's structure, with its cell estimated from like compounds, by learned potentials and a fit to DFT's volumes"}, "ground_state": {"method": "r²SCAN", "program": "our DFT code", "energy_above_hull_meV_per_atom": 0, "magnetic_order": "ferromagnetic", "kind_of_order_is_decided_in_this_method": false}, "notes_on_the_results": {"notes": ["The remaining notes are on the crystal's structure and ground state.", "The crystal's relaxation began in space group C2/m with 22 atoms in the primitive cell, and didn't keep that symmetry.", "The magnetic order is undecided, since an order that lay near or below parallel spins in rougher runs has no final run on this structure.", "r²SCAN puts the filled 5f levels of curium too high and the empty ones too low, which can close a gap, and then makes its magnetic order unreliable. Such salts are usually insulators, so the real crystal may well have a gap.", "Spin–orbit coupling takes the ground state's density of states at the Fermi level from 0.05 to 0.14 per eV per atom."]}, "run_times": {"this_property": ["Our DFT code, r²SCAN single point with Bader charges (44 atoms, 168 k-points, spin-polarised): 13 min on 16 vCPUs (Intel Xeon)."]}}